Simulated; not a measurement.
{"property": "core-level binding energies and their shifts (XPS)", "surface": "amorphous SiO₂ with 4.1 OH per nm²", "species": "What this step leaves on the surface.", "step": "Later ligand exchange, on amorphous SiO₂ with 4.1 OH per nm²: first ZrCl₄ binds at O–H and loses Cl as HCl; then the grafted group loses Cl as HCl to another O–H; and in this step the grafted group loses Cl as HCl to another O–H", "equation": "O–H* + (O)₂ZrCl₂* → (O)₃ZrCl* + HCl", "notation": "A star marks what is bound to the surface. The atoms before a grafted atom count the surface's hydrogens that its ligands have taken, and it may be bonded to more.", "molecules": ["ZrCl₄, zirconium tetrachloride", "HCl, hydrogen chloride"], "structure_from": "r²SCAN+rVV10 in our DFT code relaxed it, after a search with a learned potential. In that functional the step's energy is +1.32 eV, where a negative one is downhill. That doesn't show that the step occurs, and the product may have lower forms.", "series": ["Core levels after a step on several surfaces: first ZrCl₄ binds at X–H and loses Cl as HCl; then the grafted group loses Cl as HCl to another X–H; and in this step the grafted group loses Cl as HCl to another X–H, changing the surface", "Core levels after a step on amorphous SiO₂ with 4.1 OH per nm²: first MCl₄ binds at O–H and loses Cl as HCl; then the grafted group loses Cl as HCl to another O–H; and in this step the grafted group loses Cl as HCl to another O–H, changing the central atom M", "Core levels after a step on amorphous SiO₂ with 4.1 OH per nm²: first ZrL₄ binds at O–H and loses L as HL; then the grafted group loses L as HL to another O–H; and in this step the grafted group loses L as HL to another O–H, changing the ligand L", "Core levels after a step on amorphous SiO₂ with 4.1 OH per nm²: ZrCl₄ loses one Cl after another, the first as it arrives from the gas, changing the number of ligands already lost"], "slab": "The slab was cut from a glass that the learned potential PET-MAD-S 1.6 quenched from the melt, and that r²SCAN+rVV10 relaxed to zero stress. Its lower part is held, and the cut bonds there are capped with H or OH. That potential chose which silanols to condense, and annealed the top, and r²SCAN+rVV10 then chose among several forms. Here its cell has 60 O, 29 Si, 9 H, Zr and Cl in all, on 1.45 nm², which makes 0.69 of the added species per nm². This is one patch of 1.5 nm² of one glass, whose sites differ from each other and from other patches'. It has strained small rings, and hollows about 5 Å deep. The clean face is metastable, as a rearranged form of a slab of 101 atoms lies about 1.6 eV lower in r²SCAN+rVV10.", "definition": "A binding energy is the energy that takes one electron out of that atom's core shell, with the other electrons relaxed and the nuclei held, as in the main line of an X-ray photoelectron spectrum (XPS). It counts from the clean face's vacuum level, with the substrate's own lines held where they are on the clean face, as spectra are aligned in practice. A measured spectrum counts from the sample's Fermi level, and so lies several eV lower, so it's the distances between the lines here, the substrate's included, that compare with one. A shift is this line less the other, so that a positive one is a higher binding energy. Its initial-state part is the change in the depth of the shell's Kohn–Sham level without a hole, and its final-state part is the rest, which is negative where the hole is better screened. Satellites, multiplets and vibrations are left out.", "method": "Plane-wave PAW DFT in VASP 6.6.1, in r²SCAN, HSE06 and PBEsol, all on that one structure, with a cutoff of 450 eV, real-space projectors, Gaussian smearing of 0.05 eV, the Γ point, and the Coulomb kernel cut off across the vacuum. The PAW files are O, Si_GW, H, Zr_sv and Cl_GW. Each energy is the difference of two self-consistent total energies, with and without the hole (ΔSCF). The hole is spherical and has no spin, and the rest of the core is frozen. The runs have no spin. The electron leaves the slab. Our own classical correction turns the thin slab, with a hole in every cell, into a thick solid with one hole. It treats the hole as a charge in a layered dielectric (after Komsa and Pasquarello, Phys. Rev. Lett. 110, 095505, 2013), whose permittivity is the slab's own answer to a field in r²SCAN. With a hole the bands' fillings are held, with few or no empty bands, so VASP's warnings of too few bands and of their order are expected. The energy is minimised until a step gains under 3 meV, or for at most 16 steps (twice, if those still gain over 30), in PBEsol from the ground state's orbitals, and then in each other functional from the last one's. That aims at the state which grows out of the ground state, though where the hole pulls an empty level down, electrons can drift into it. Charges are Bader's, from critic2, and count the hole's own. They're only a rough guide to a shift, since a hole makes its atom's basin swell, and the border between two atoms of one element moves easily. So a species' gain of Bader electrons overstates what the hole draws from the slab, most of all where its atom is bonded to the surface. A bond here is a distance within about 0.4 Å of the sum of two covalent radii.", "scale": "The calculation gives only differences, so each functional is made to match one measured line of each element, which no shift depends on: Zr 3d5/2 at 178.8 eV from the Fermi level in zirconium (as given by the X-Ray Data Booklet), with HSE06 made to match r²SCAN on ZrCl4 gas instead; Cl 2p3/2 at 207.39 eV in HCl gas (as given by Beach, 1985); O 1s at 539.9 eV in H2O gas (as given by Ozaki et al., 2016); Si 2p3/2 at 107.1 eV in SiH4 gas (our estimate from the 107.3 eV that Ozaki et al., 2016 give for Si 2p, which we take for the doublet's centre). ", "known_errors": "Our lab check was on OH, water and small molecules on oxides, half of them on TiO₂. r²SCAN missed 14 measured shifts between two lines of one element in one sample by 0.30 eV on average, or 11% of their mean size (HSE06 by 0.31 eV and PBEsol by 0.29 eV), and by 1.1 at most, and had the right sign in 14 of the 14 of 0.2 eV or more. It missed 4 distances between lines of unlike elements by 0.34 eV on average, or 0.16% (HSE06 by 0.26 eV and PBEsol by 0.53 eV), and by 0.5 at most. That met our own marks. It had no case like this one, with such a species on this sort of substrate, so these values' errors may be larger. A transition metal's own line in a compound is less sure: r²SCAN missed 6 measured shifts of Ti, Cr, Fe and Co between gases by 0.45 eV on average, or 18% (HSE06 by 0.30 eV). The scale of Zr is set in a metallic crystal, and carries over to other materials less well. On such scales r²SCAN's binding energies of gases were off from measurements by -0.1 to +0.1 eV for Sn, -1.2 to -0.3 eV for Ti, -1.1 to -0.3 eV for Cr, +0.3 to +0.4 eV for Fe and +0.2 to +0.9 eV for Co (at most 0.3%), and no other element was tested. A distance between such a line and another element's has that error too, and shifts between like compounds should be surer. On the molecules by which we chose the PAW files, r²SCAN's shifts differed on average from those of all-electron PySCF, whose whole core relaxes, by 0.05 eV for Zr (2%; 4 molecules; 0.05 eV in the final-state part alone), 0.09 eV for Cl (3%; 7 molecules; 0.03 eV in the final-state part alone), 0.03 eV for O (2%; 8 molecules; 0.05 eV in the final-state part alone) and 0.18 eV for Si (7%; 6 molecules; 0.11 eV in the final-state part alone). In tests on a few insulators and semiconductors, a line moved by 0.03 eV on average and 0.16 at most with the holes twice as far apart, at the same coverage (21 holes, in PBEsol); by 0.03 eV on average and 0.10 at most with a thicker slab (9 holes, in PBEsol); by 0.01 eV on average and 0.08 at most with a finer k-mesh (15 holes, in PBEsol); by 0.03 eV on average and 0.13 at most with a cutoff of 600 eV and exact projectors (9 holes, in r²SCAN). Between our thin slabs of one compound, the distance of the substrate's own lines from each other varies by up to about 0.4 eV (0.7 in SrTiO₃). No shift of a surface species from a free molecule was checked against measurements, and such a one also has the error of the face's vacuum level. The lines are for this coverage, and include the field of the species in the other cells. In three PBEsol tests outside metals, a quarter of the coverage moved a line by 0.14 to 0.37 eV, or 14 to 27% of the species' change to the vacuum level. A line also depends on its structure: bonds 0.02 Å shorter moved one molecule's Hf 4f by 0.22 eV.", "substrate": {"about": "Its own lines are of a hole on one atom near the clean slab's middle, which is only 5 Å under its outermost atoms, moved by their initial-state shifts to the mean of that element's atoms there.", "binding_energy_eV": {"Si 2p3/2": {"r²SCAN": 108.86, "HSE06": 108.91, "PBEsol": 108.59}, "O 1s": {"r²SCAN": 538.2, "HSE06": 538.17, "PBEsol": 538.16}}, "standard_deviation_of_those_atoms'_levels_in_r²SCAN_eV": {"Si": 0.18, "O": 0.16}, "electronic_permittivity_in_the_slab's_middle_in_r²SCAN": 2.3, "change_of_the_vacuum_level_from_the_clean_face's_in_r²SCAN_eV": 0.08}, "lines": [{"line": "Zr 3d5/2", "atom": "Zr1", "which_is": "Zr in ClZr, bonded to Cl, and to 3 O of the surface", "atoms_like_it_with_itself": 1, "bond_lengths_ang": {"Cl": [2.35], "surface O": [1.9, 1.98, 1.99]}, "height_over_the_clean_face's_outermost_heavy_atom_ang": 0.3, "binding_energy_eV": {"r²SCAN": 188.5, "HSE06": 188.57, "PBEsol": 188.11}, "shifts": [{"from": "free ZrCl4's Zr bonded to 4 Cl", "eV": {"r²SCAN": -0.85, "HSE06": -0.78, "PBEsol": -0.85}, "initial-state_part_in_r²SCAN_eV": -0.54, "final-state_part_in_r²SCAN_eV": -0.31}], "in_r²SCAN": {"bader_charge_without_and_with_the_hole_e": [2.57, 2.61], "species'_gain_of_bader_electrons_with_the_hole": 0.68, "correction_for_the_hole's_images_already_included_eV": 2.4}}, {"line": "Cl 2p3/2", "atom": "Cl2", "which_is": "Cl in ClZr, bonded to Zr", "atoms_like_it_with_itself": 1, "bond_lengths_ang": {"Zr": [2.35]}, "height_over_the_clean_face's_outermost_heavy_atom_ang": 2.6, "binding_energy_eV": {"r²SCAN": 205.04, "HSE06": 205.1, "PBEsol": 205.03}, "shifts": [{"from": "free ZrCl4's Cl bonded to Zr", "eV": {"r²SCAN": -0.96, "HSE06": -0.92, "PBEsol": -0.97}, "initial-state_part_in_r²SCAN_eV": -0.51, "final-state_part_in_r²SCAN_eV": -0.45}], "in_r²SCAN": {"bader_charge_without_and_with_the_hole_e": [-0.63, 0.11], "species'_gain_of_bader_electrons_with_the_hole": 0.27, "correction_for_the_hole's_images_already_included_eV": 2.56}}, {"line": "O 1s", "atom": "O3", "which_is": "surface O bonded to Si, and to Zr of the species", "atoms_like_it_with_itself": 3, "bond_lengths_ang": {"Si": [1.63], "species Zr": [1.99]}, "height_over_the_clean_face's_outermost_heavy_atom_ang": -0.5, "binding_energy_eV": {"r²SCAN": 537.29, "HSE06": 537.31, "PBEsol": 537.32}, "shifts": [{"from": "the substrate's own line", "eV": {"r²SCAN": -0.91, "HSE06": -0.86, "PBEsol": -0.84}, "initial-state_part_in_r²SCAN_eV": -0.36, "final-state_part_in_r²SCAN_eV": -0.55}], "in_r²SCAN": {"bader_charge_without_and_with_the_hole_e": [-1.46, -0.83], "correction_for_the_hole's_images_already_included_eV": 2.33}}], "agreement_of_the_functionals": {"shifts_whose_sign_they_agree_on": 3, "shifts_whose_sign_they_disagree_on": 0, "their_mean_span": "0.07 eV, or 7% of the shifts' mean size"}, "clean_face's_top_atoms'_binding_energies_in_r²SCAN_eV": ["O bonded to H and Si, 0.0 Å deep: 537.80", "O bonded to H and Si, 0.4 Å deep: 538.92", "O bonded to 2 Si, 2.8 Å deep: 538.15"], "structure": {"about": "In Å, with z along the outward normal. The atoms with lines are numbered, and the rest of the species and the slab's nearest atoms follow.", "cell_ang": [[12.048, 0.0, 0.0], [-0.184, 12.041, 0.0], [0.0, 0.0, 23.0]], "atoms": ["Zr1 0.00 0.00 0.00", "Cl2 0.15 0.11 2.35", "O3 1.55 0.94 -0.83", "Si 1.76 2.30 -1.69", "O -1.25 1.27 -0.67", "O -1.11 -1.54 -0.55", "O 0.34 3.06 -1.80", "O 2.33 1.89 -3.18", "O 2.83 3.41 -1.07", "Si -1.20 2.48 -1.74", "Si -1.77 -2.44 -1.70"]}, "run_times": ["the ground state of a slab in VASP, in PBEsol and then r²SCAN and then HSE06, with its answer to a field (100 atoms): 838 s on 16 vCPUs (Intel Xeon).", "a core hole of a slab in VASP, in PBEsol and then r²SCAN and then HSE06, 3 runs (100 atoms): 429 to 651 s each on 16 vCPUs (AMD EPYC)."]}